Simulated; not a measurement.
{"formula": "V2Se3", "space_group": "P1", "property": "relaxed structure and formation energy", "method": {"name": "r²SCAN", "program": "our DFT code", "known_error": "On compounds other than oxides and halides in our tests, it missed measured formation enthalpies by 0.06 eV per atom and volumes by 1.6% on average. Its competing phases and elements may have used any of our builds. Put on one zero, their energies agreed within 0.13 meV per atom in nine of ten, but about one magnetic run in fifty ended in another state."}, "notes": ["The hull is built from a list of measured and predicted phases of these elements, in the same method. Most of those were relaxed by a learned potential and then loosely by DFT, which in a few left the potential's cell as it was.", "In our tests the cohesive energies of 22 transition metals missed by 0.4 eV per atom on average, and a compound carries its elements' errors in proportion.", "A label such as V1 counts that element's sites, in the structure's order.", "The formation energy is relative to bcc V and trigonal Se.", "r²SCAN can choose the wrong magnetic order, or give one to a crystal that really has none."], "caution": "Some of these results are doubtful; see the notes after them.", "values": {"formation_energy_eV_per_atom": -0.925, "energy_above_hull_meV_per_atom": 78, "cohesive_energy_eV_per_atom": 4.31, "band_gap_eV": 0.33, "gap_is_direct": false, "least_direct_gap_eV": 0.36, "density_g_per_cm3": 5.35, "volume_Å3_per_atom": 21.04, "magnetic_order": "ferromagnetic", "kind_of_order_is_decided_in_this_method": true, "net_moment_μB_per_formula_unit": 4.0, "dimensions_of_bonding": 3, "is_polar": true, "nearest_neighbours_Å": {"V–Se": 2.4}, "neighbours": {"V1": "6 Se at 2.47 to 2.68 Å and 2 V at 3.20 Å [VSe₆ octahedron, angles 81 to 100°]", "V2": "6 Se at 2.48 to 2.76 Å and 1 V at 3.31 Å [VSe₆ octahedron, uneven bonds, angles 80 to 102°]", "V3": "6 Se at 2.45 to 2.73 Å and 3 V (1 at 3.20, 1 at 3.25 and 1 at 3.31 Å) [VSe₆ octahedron, uneven bonds, angles 81 to 100°]", "V4": "6 Se (5 at 2.40 to 2.54 and 1 at 3.18 Å) and 2 V at 3.20 and 3.25 Å [VSe₆ octahedron, uneven bonds, angles 78 to 102°]", "Se1, Se2 and Se5": "4 V at 2.49 to 2.73 Å", "Se3 and Se4": "4 V at 2.40 to 2.76 Å", "Se6": "4 V (3 at 2.45 to 2.51 and 1 at 3.18 Å)"}, "lowest_mixture_of_other_formulas": [{"formula": "V5Se8", "space_group": "C2/m", "share_of_atoms": 0.65, "formation_energy_eV_per_atom": -0.98, "structure_is_from": "the Materials Project"}, {"formula": "V3Se4", "space_group": "C2/m", "share_of_atoms": 0.35, "formation_energy_eV_per_atom": -1.047, "structure_is_from": "the Materials Project"}], "energy_above_that_mixture_meV_per_atom": 78}, "structure": {"cell": {"a": 6.265, "b": 6.244, "c": 6.585, "alpha": 99.57, "beta": 102.77, "gamma": 118.08}, "sites": [["V", "1a", 0, 0, 0], ["V", "1a", 0.1214, 0.8119, 0.5112], ["V", "1a", 0.2785, 0.6845, -0.0305], ["V", "1a", 0.5907, 0.2933, 0.0326], ["Se", "1a", 0.0554, 0.4278, 0.2136], ["Se", "1a", 0.2114, 0.2447, 0.7599], ["Se", "1a", 0.392, 0.0734, 0.2671], ["Se", "1a", 0.5509, 0.9291, 0.7657], ["Se", "1a", 0.7265, 0.7437, 0.2139], ["Se", "1a", 0.864, 0.5864, 0.7277]], "relaxed_in": "r²SCAN", "before_relaxation": {"source": "a calculated one from the Alexandria database", "space_group": "P1", "cell": {"a": 6.101, "b": 6.2, "c": 6.263, "alpha": 100.45, "beta": 99.87, "gamma": 119.29}, "sites": [["V", "1a", 0, 0, 0], ["V", "1a", 0.1034, 0.8604, 0.5736], ["V", "1a", 0.2454, 0.7298, 0.0098], ["V", "1a", 0.5336, 0.2915, 0.0141], ["Se", "1a", 0.0132, 0.4465, 0.2452], ["Se", "1a", 0.1763, 0.2814, 0.7623], ["Se", "1a", 0.377, 0.1132, 0.3089], ["Se", "1a", 0.53, 0.9265, 0.7759], ["Se", "1a", 0.7, 0.7582, 0.2409], ["Se", "1a", 0.8179, 0.563, 0.7496]]}}, "repeats": [{"of": "relaxation and ground state", "report": ["VASP relaxed V₂Se₃ again in r²SCAN, from our DFT code's structure but with its own starting spins, with VASP's own PAW files and energies of the elements. Our DFT code's values are in brackets.", "It has space group P1, with a = 6.268 Å (6.265 Å), b = 6.245 Å (6.244 Å), c = 6.592 Å (6.585 Å), α = 99.63° (99.57°), β = 102.82° (102.77°), γ = 117.99° (118.08°), and no atom shifted by more than 0.011 Å within the cell.", "Formation energy: −0.932 eV per atom (−0.925).", "Volume: 21.08 Å³ per atom (21.04).", "Gap: 0.35 eV (0.33).", "Net moment: 4.00 μB per formula unit (4.00).", "Largest site moment: 2.03 μB (2.03).", "Magnetism: ferromagnetic, with a net moment of 4.00 μB per formula unit (μ₀M = 0.442 T). The pairs that Se bridges at over 140° are V–Se–V at 5.15 to 5.29 Å (165 to 175°). The moments within atomic spheres, whose radii are about 0.4 of each atom's shortest bond and so grow with it, are V1 1.91, V2 2.03, V3 1.83, V4 1.72, Se1 −0.09, Se2 −0.11, Se3 −0.12, Se4 −0.13, Se5 −0.10, Se6 −0.14 μB.", "This is the lowest state found from 38 collinear starts. On the structure relaxed from parallel spins, rougher runs with fewer k-points give the states these energies in meV per V, by the share of pairs that are opposed: parallel, 0; none of V2–V3 at 3.31 Å, half of V2–V4 at 3.65 Å, all of V1–V2 at 3.79 Å, none of V3–V4 at 3.80 Å, all of V2–V4 at 5.15 Å, none of V1–V2 at 5.18 Å and all at 5.22 Å, +7.7; none of V2–V3 at 3.31 Å, none of V2–V4 at 3.65 Å, none of V1–V2 at 3.79 Å, all of V3–V4 at 3.80 Å, none of V2–V4 at 5.15 Å, all of V1–V2 at 5.18 Å and all at 5.22 Å, +21; all of V2–V3 at 3.31 Å, all of V2–V4 at 3.65 Å, all of V1–V2 at 3.79 Å, none of V3–V4 at 3.80 Å, all of V2–V4 at 5.15 Å, all of V1–V2 at 5.18 Å and all at 5.22 Å, +64. With each relaxed and with the full k-points, the best other state lies 4.1 meV per V higher. The list leaves out further states, from +23 up. In the list, the state at +64 is a metal."], "run_times": {"this_calculation": ["The learned potential PET-OMat, finite-difference Hessian to precondition DFT's relaxation, 2 runs: 11 s (10 atoms) and 11 s (20 atoms) on 4 vCPUs."]}}], "notes_on_the_results": {"notes": ["DFT reaches this structure both by itself and after a learned potential has taken the relaxation's first steps. No distortion of lower symmetry was looked for, except any that an order of spins or orbitals brings, so the crystal may be unstable against one.", "The crystal's relaxation moved far from the starting structure.", "Through their 6 Se, V1, V3 and V4 each share edges with 8 V, and corners with 2 V (V–Se–V 166 to 175°). Through its 6 Se, V2 shares edges with 6 V, and corners with 6 V (V–Se–V 166 to 175°).", "Another structure of this formula, one built by analogy in space group P-1, lies 74 meV per atom below the crystal. That structure has a formation energy of −0.999 eV per atom and 20.3 Å³ per atom, and is listed with 20 atoms in its primitive cell. On its own mesh of k-points, that structure's gap is 0.1 eV in r²SCAN (a full calculation may find another magnetic order, and a gap that differs by about 1 eV).", "The band gap is indirect, from the zone-boundary point k = (−0.5, 0.5, 0.5) to a point near k = (0.16, 0.15, 0.25). Both edges of the gap belong to the majority spin. The least direct gap within one spin lies at a point near k = (0.15, 0.18, 0.31). Here k is in the reciprocal axes of the conventional cell.", "Without a U, the gap in r²SCAN of a compound with moments on an open d shell can be several times too narrow."]}, "run_times": {"relaxation_and_ground_state": ["The learned potential PET-OMat, first guess at the structure, which DFT may not use (10 atoms): 11 s on 4 vCPUs (AMD EPYC).", "Our DFT code, r²SCAN single point, 2 runs (10 atoms, 4×4×4 k-mesh, spin-polarised): 39 to 48 s each on 4 vCPUs (AMD EPYC).", "Our DFT code, r²SCAN single point, 126 runs: from 13 s (10 atoms, 252 k-points, light settings) to 1.8 min (20 atoms, 126 k-points, spin-polarised, light settings) on 16 vCPUs (AMD EPYC), summing to 1.7 h.", "Our DFT code, r²SCAN relaxation, 2 runs (10 atoms, spin-polarised): 27 min (100 k-points, 14 steps) and 28 min (6×6×6 k-mesh, 20 steps) on 16 vCPUs (AMD EPYC).", "Our DFT code, r²SCAN relaxation, 3 runs (20 atoms, spin-polarised): from 11 min (48 k-points, 8 steps) to 22 min (60 k-points, 8 steps) on 32 vCPUs (AMD EPYC), summing to 54 min.", "Our DFT code, r²SCAN relaxation, with its SCF unconverged (10 atoms, 100 k-points, spin-polarised): 2.5 min on 16 vCPUs (AMD EPYC).", "Our DFT code, r²SCAN relaxation, 17 runs (spin-polarised): from 36 s (10 atoms, 100 k-points, 7 steps) to 4.8 min (10 atoms, 448 k-points, 13 steps) on 16 vCPUs (AMD EPYC), summing to 29 min.", "Our DFT code, r²SCAN single point, 3 runs (20 atoms, spin-polarised): from 5.6 min (108 k-points) to 7.7 min (100 k-points) on 32 vCPUs (AMD EPYC), summing to 20 min.", "Our DFT code, r²SCAN single point, 3 runs (20 atoms, 100 k-points, spin-polarised): 4.7 to 5.9 min each on 16 vCPUs (AMD EPYC), summing to 16 min.", "Our DFT code, r²SCAN single point with band energies, 3 runs (10 atoms, 210 k-points, spin-polarised): from 30 s (bands at 15 k-points) to 59 s (bands at 325 k-points) on 16 vCPUs (AMD EPYC), summing to 2.2 min.", "Together these used 95 vCPU-hours."]}}